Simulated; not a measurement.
{"formula": "CePaSe2", "space_group": "R-3m", "property": "magnetic ground state among collinear orders", "method": {"name": "r²SCAN", "program": "dft", "known_error": "On compounds of Ce, Yb and the actinides in our tests, it told rightly whether a magnet has a net moment or is an antiferromagnet in 29 of 41, and gave moments to 30 of 43 that have no magnetic order. Its competing phases and elements may have used any of our builds. Put on one zero, their energies agreed within 0.13 meV per atom in nine of ten, but about one magnetic run in fifty ended in another state."}, "notes": ["The moments are spins alone, and a site's is that within a sphere whose radius is about 0.4 of its atom's shortest bond.", "Few compounds of Pa have been made, so a missing competing phase is likelier than usual.", "r²SCAN leaves the 4f electron of trivalent Ce at the Fermi level, which can make an insulator a metal. A partly filled 4f shell has several states in r²SCAN, and a calculation can end in one that is up to 0.1 eV per atom above the lowest.", "A partly filled 5f shell has several states in r²SCAN, and a calculation can end in one that is up to 0.1 eV per atom above the lowest, with another gap and another ranking of the magnetic orders. In our tests, r²SCAN's volumes for metals with moments on uranium, plutonium or americium ran from 6% too small to 15% too large.", "DFT can miss strong correlation in the 5f bands of protactinium, so the real states at the Fermi level may be quite different.", "r²SCAN can give a metal moments that are too large, or that the real one lacks, and can choose the wrong order.", "The moment on Ce is the spin alone, without the orbital moment, which opposes the spin and is usually larger."], "caution": "Some of these results are doubtful; see the notes after them.", "structure": {"cell": {"a": 4.067, "c": 21.563}, "sites": [["Ce", "3a", 0, 0, 0], ["Pa", "3b", 0, 0, 0.5], ["Se", "6c", 0, 0, 0.2479]], "relaxed_in": "r²SCAN", "starting_structure": "a calculated one from the Alexandria database"}, "values": {"magnetic_order": "ferrimagnetic", "kind_of_order_is_decided_in_this_method": true, "net_moment_μB_per_formula_unit": 0.32, "magnetisation_T": 0.037, "site_moments_μB": {"Ce": -1.05, "Pa": 1.12}, "with_spin_orbit": {"sizes_of_spin_moments_μB": {"Ce": 1.05, "Pa": 0.98}, "net_spin_moment_μB_per_formula_unit": 0.16}, "without_it_on_the_same_k_points": {"sizes_of_spin_moments_μB": {"Ce": 1.07, "Pa": 1.13}, "net_spin_moment_μB_per_formula_unit": 0.31}, "list_of_orders_from_another_structure_or_filling": [{"order": "spins opposed in 2/3 of the Pa–Pa pairs at 4.11 Å, 2/3 at 7.12 Å and 2/3 of the Ce–Pa pairs at 4.25 Å (0.9 μB on Pa)", "energy_meV_per_magnetic_atom": -58}, {"order": "spins opposed in 2/3 of the Pa–Pa pairs at 4.11 Å, 2/3 at 7.12 Å and half of the Ce–Pa pairs at 4.25 Å", "energy_meV_per_magnetic_atom": -57}, {"order": "spins opposed in 2/3 of the Pa–Pa pairs at 4.11 Å, 1/3 at 7.12 Å and 2/3 of the Ce–Pa pairs at 4.25 Å", "energy_meV_per_magnetic_atom": -52}, {"order": "parallel spins", "energy_meV_per_magnetic_atom": 0}, {"order": "the ground state's order (spins opposed in none of the Pa–Pa pairs at 4.11 Å, none at 7.12 Å and all of the Ce–Pa pairs at 4.25 Å)", "energy_meV_per_magnetic_atom": 5.8}]}, "ground_state": {"method": "r²SCAN", "program": "dft", "energy_above_hull_meV_per_atom": 16}, "notes_on_the_results": {"notes": ["The values with spin–orbit coupling rest on a further run, with no atom moved and the spins started along c. All the others leave it out. A first run with the coupling lost most or all of the spin moments, or their order, so the values with it are from a repeat, which started from larger moments and ended lower in energy. A small change in Ce's spin doesn't show that the coupling matters little.", "By their coarse meshes of k-points, the list's energies can be several meV off.", "The polarisation is averaged over about 0.1 eV, and is negative since it favours the minority spin.", "The moments on protactinium are the spins alone, without the orbital moment, which opposes the spin and is usually as large or larger. The real moments on protactinium, and their order, may be quite different, and in many such metals they vanish.", "Spins are parallel out to 4.07 Å, and opposed in all of the Ce–Pa pairs at 4.29 Å and in all at 5.91 Å.", "This is the lowest state found from 12 collinear starts. The list's distances and energies, per Ce or Pa atom, are from rougher runs with fewer k-points, on the structure to which parallel spins first relaxed. With the two compared states relaxed and with the full k-points, this state lies 11.5 meV per Ce or Pa atom below parallel spins. The order that is lowest in the list has no final run to set against this one, so the pattern of the opposed spins is in doubt. The list leaves out further states, from −25 up.", "Parallel spins gain 74 meV per Ce or Pa atom on leaving the crystal's symmetry, under which the electrons share a degenerate level's orbitals equally. That comes from filling some of those orbitals rather than others, together with the distortion, and mostly from the filling if the atoms hardly move. The comparison of the orders allows for it.", "Spin–orbit coupling, which the search of orders leaves out, splits an f shell's levels by itself, so the real crystal may gain nothing by distorting.", "A distortion to a lower symmetry strains the crystal by up to 1.1%, which is averaged out in the structure that is given.", "The list is from before parallel spins gained 74 meV per Ce or Pa atom, so its differences hold much of that gain, and aren't couplings of the spins."]}}